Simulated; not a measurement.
{"formula": "KLi2NpI6", "space_group": "R3", "property": "refractive index and optical absorption", "method": {"name": "r²SCAN+rVV10 by independent particles, moved to HSE06's gap, without excitons, local fields, phonons or spin–orbit coupling", "program": "dft", "known_error": "We have no test on magnets, and in our tests on 54 other crystals with direct gaps over 1.2 eV, it missed the refractive index measured below the gap by 3% on average."}, "notes": ["In a magnet one shift for all transitions is crude, and those within an ion's own shell, which colour many such crystals, are missing. With Np, spin–orbit coupling could lower the edge by anything from almost nothing to about 1.2 eV, and no value from this spectrum is corrected for that. If p, d or f levels of Np and I form a band edge, spin–orbit coupling mixes them, which can brighten a weak or forbidden transition, though not one that parity forbids, and can shrink the spread between polarisations. r²SCAN+rVV10 misplaces the f levels of Np, so the transitions from or to them are unreliable.", "Spin–orbit coupling, which is left out, splits a partly filled f shell, and may change the gap and this spectrum markedly.", "The onsets share the error of HSE06's gap. We have no test on such magnets, and in our tests on four magnetic dioxides of actinides HSE06 missed the measured gap by 0.3 eV on average.", "The remaining notes are on the crystal's structure and ground state.", "A partly filled 5f shell has several states in r²SCAN, and a calculation can end in one that is up to 0.1 eV per atom above the lowest, with another gap and another ranking of the magnetic orders.", "The ground state's moments on neptunium are the spins alone, without the orbital moments that spin–orbit coupling brings. The real moments on neptunium, and their order, may be quite different, or they may vanish.", "r²SCAN puts the filled 5f levels of neptunium too high and the empty ones too low, so the real gap may be much wider than r²SCAN's, as it was by 1.5 to 2 eV in our tests of three dioxides.", "r²SCAN+rVV10 can choose the wrong magnetic order, or give one to a crystal that really has none."], "caution": "Some of these results are doubtful; see the notes after them.", "structure": {"cell": {"a": 7.817, "c": 21.354}, "sites": [["K", "3a", 0, 0, 0], ["Li", "3a", 0, 0, 0.1978], ["Li", "3a", 0, 0, 0.703], ["Np", "3a", 0, 0, 0.5153], ["I", "9b", 0.0029, 0.3544, 0.4465], ["I", "9b", 0.0696, 0.7337, 0.2776]], "relaxed_in": "r²SCAN+rVV10", "starting_structure": "a calculated one from the Alexandria database"}, "values": {"refractive_index_at_long_wavelengths": 1.89, "electronic_permittivity": 3.56, "refractive_index_at_589_nm": 1.93, "refractive_index_at_589_nm_by_polarisation": {"across c": 1.93, "along c": 1.94}, "birefringence_at_long_wavelengths": 0.007, "birefringence_at_589_nm": 0.011, "abbe_number": 27, "onset_of_direct_absorption_at_1_per_μm_eV": 4.58, "onset_above_band_gap_eV": 1.0, "onset_of_direct_absorption_at_10_per_μm_eV": 4.71, "direct_absorption_at_589_nm_per_μm": 0, "efficiency_of_an_ideal_solar_cell_0.5_μm_thick_by_direct_absorption_percent": 0.3}, "ground_state": {"method": "r²SCAN+rVV10", "program": "dft", "energy_above_hull_meV_per_atom": 51, "magnetic_order": "ferromagnetic", "kind_of_order_is_decided_in_this_method": false}, "notes_on_the_results": {"notes": ["Every transition is moved up by 1.70 eV, which makes the least direct gap 3.60 eV, as in HSE06. The band gap in HSE06 is 3.58 eV, and without phonons nothing is absorbed between the two.", "The transition across r²SCAN+rVV10's least direct gap, at Γ, is forbidden or nearly so: its Kane energy 2|p|²/m is under 0.01 eV. The first transition at that point whose mean Kane energy is 1 eV or more lies 1.37 eV higher.", "Direct absorption that is under 1 per μm, but can still matter in a thick piece, begins at the least direct gap of 3.60 eV.", "Some polarisation reaches 1 per μm at 3.80 eV, but from 3.86 to 4.57 eV none does, and only at 4.62 eV do they all. By axis, it is first reached at 4.62 eV across c and 3.80 eV along c. In between, the strongest absorption falls back to 0.00 per μm, at 4.15 eV.", "Up to 11 eV, the mean ε₂, smoothed by 0.1 eV, has peaks of 2.1 at 4.9 eV, 4.1 at 6.7 eV and 7.3 at 8.7 eV.", "A weaker band lies below the main absorption, and the onset at 1 per μm may be either's.", "The remaining notes are on the crystal's structure and ground state.", "The magnetic order is undecided, since the lowest states are too close to rank with confidence. The spins lie 7.8 Å or more apart and hardly couple, so they would be paramagnetic at all but the lowest temperatures.", "The gap depends on the order: in r²SCAN+rVV10 and on the same k-points, another state, with opposed spins and no net moment, has a gap that is 0.06 eV wider."]}, "run_times": {"this_property": ["HSE06 single point with band energies, 2 runs (10 atoms, 25 k-points, bands at 4 k-points, spin-polarised): 3.0 to 5.3 min each on 16 vCPUs (Intel Xeon).", "PBEsol+U single point, 2 runs (10 atoms, 2×2×2 k-mesh, spin-polarised): 14 s to 2.1 min each on 4 vCPUs (Intel Xeon).", "PBEsol+U search for the lowest filling of the orbitals (10 atoms, 2×2×2 k-mesh, spin-polarised, light settings): 2.0 min on 4 vCPUs (Intel Xeon).", "r²SCAN+rVV10 single point with independent-particle optics, 2 runs (10 atoms, 100 k-points, spin-polarised): 2.0 min (1 k-point for the optics, 34 empty bands) and 7.6 min (76 empty bands, k·p interpolation between the k-points) on 16 vCPUs (Intel Xeon).", "Together these used 5.1 vCPU-hours."]}}